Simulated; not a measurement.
{"formula": "Cs2LaYSe4", "space_group": "P-3m1", "property": "relaxed structure and formation energy", "method": {"name": "r²SCAN+rVV10", "program": "dft"}, "notes": ["A learned potential took the relaxation's first steps, and DFT finished it. No distortion of lower symmetry was looked for, except any that an order of spins or orbitals brings, so the crystal may be unstable against one.", "The hull is built from a list of measured and predicted phases of these elements, in the same method. Most of those were relaxed by a learned potential and then loosely by DFT, which in a few left the potential's cell as it was.", "In our tests the cohesive energies of 22 transition metals missed by 0.4 eV per atom on average, and a compound carries its elements' errors in proportion.", "A label such as Se1 counts that element's sites, in the structure's order.", "The formation energy is relative to bcc Cs, double hcp La, hcp Y (ferromagnetic in r²SCAN+rVV10, unlike the real metal; the moments lower that metal by about 40 meV per Y atom) and trigonal Se.", "Our list of phases has no other structure of this formula, so none was compared.", "The gap in r²SCAN+rVV10 is typically 20 to 30% too narrow, by our tests."], "structure": {"cell": {"a": 4.331, "c": 16.627}, "sites": [["Cs", "2d", "1/3", "2/3", 0.2548], ["La", "1a", 0, 0, 0], ["Y", "1b", 0, 0, 0.5], ["Se", "2d", "1/3", "2/3", 0.5906], ["Se", "2d", "1/3", "2/3", 0.8997]], "relaxed_in": "r²SCAN+rVV10", "before_relaxation": {"source": "a calculated one from the Open Quantum Materials Database", "space_group": "P-3m1", "cell": {"a": 4.376, "c": 16.741}, "sites": [["Cs", "2d", "1/3", "2/3", 0.2536], ["La", "1a", 0, 0, 0], ["Y", "1b", 0, 0, 0.5], ["Se", "2d", "1/3", "2/3", 0.5901], ["Se", "2d", "1/3", "2/3", 0.9013]]}}, "values": {"formation_energy_eV_per_atom": -2.061, "energy_above_hull_meV_per_atom": 10, "cohesive_energy_eV_per_atom": 4.68, "band_gap_eV": 2.32, "gap_is_direct": false, "least_direct_gap_eV": 2.7, "density_g_per_cm3": 4.98, "volume_Å3_per_atom": 33.76, "magnetic_order": "none", "dimensions_of_bonding": 3, "is_polar": false, "nearest_neighbours_Å": {"Y–Se": 2.92, "La–Se": 3.01, "Cs–Se": 3.59}, "neighbours": {"Cs": "6 Se at 3.59 Å [CsSe₆ trigonal prism]", "La": "6 Se at 3.01 Å [LaSe₆ octahedron]", "Y": "6 Se at 2.92 Å [YSe₆ octahedron, angles 84 to 96°]", "Se1": "3 Y at 2.92 Å and 3 Cs at 3.59 Å", "Se2": "3 La at 3.01 Å and 3 Cs at 3.59 Å"}, "lowest_mixture_of_other_formulas": [{"formula": "CsLaSe2", "space_group": "R-3m", "share_of_atoms": 0.5, "formation_energy_eV_per_atom": -2.095, "structure_is_by_analogy": true}, {"formula": "CsYSe2", "space_group": "R-3m", "share_of_atoms": 0.5, "formation_energy_eV_per_atom": -2.045, "structure_is_by_analogy": true}], "energy_above_that_mixture_meV_per_atom": 10}, "notes_on_the_results": {"notes": ["Through its 6 Se, La shares edges with 6 La. Through its 6 Se, Y shares edges with 6 Y. That count leaves out Cs.", "No moments survive from a start with parallel spins.", "The band gap is indirect, from Γ to M. The least direct gap lies at M."], "on_the_method": {"known_error": "On compounds with a large volume per atom in our tests, it missed measured formation enthalpies by 0.06 eV per atom and volumes by 1.7% on average. Its competing phases and elements may have used any of our builds. Put on one zero, their energies agreed within 0.13 meV per atom in nine of ten, but about one magnetic run in fifty ended in another state."}}, "run_times": {"relaxation_and_ground_state": ["The learned potential PET-MAD, first guess at the structure, which DFT may not use (8 atoms): 10 s on 4 vCPUs (AMD EPYC).", "r²SCAN+rVV10 single point, 2 runs (8 atoms): 11 s (36 k-points, spin-polarised) and 14 s (225 k-points) on 4 vCPUs (Intel Xeon).", "r²SCAN+rVV10 relaxation (8 atoms, 36 k-points, 5 steps): 13 s on 4 vCPUs (Intel Xeon).", "r²SCAN+rVV10 single point with band energies, 2 runs (8 atoms, 36 k-points): 10 s (bands at 26 k-points) and 12 s (bands at 50 k-points) on 4 vCPUs (Intel Xeon).", "Together these used 4.7 vCPU-minutes."]}}